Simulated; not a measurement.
{"material": "P2₁/m MoTe₂(001) on Pnma ZrGe(001)", "family": "joints between two conductors", "design": {"substrate": "ZrGe", "film": "MoTe2 P2_1/m", "fit": 1}, "method": "One abrupt interface between two stoichiometric slabs in vacuum, at 0 K, with the film strained to the substrate. Indices are on the axes of each space group's standard setting. Each crystal was relaxed beforehand in r²SCAN+rVV10 in VASP. The learned potential PET-MAD ranked its faces and endings, and with D3 chose the arrangement, and but for magnetic metals and some other magnets set the film's thinning and inner displacements and each slab's far face, which DFT holds as they are. r²SCAN+rVV10 in our DFT code (PAW, 480 eV, dipole correction) relaxed up to 6 Å on each side of the interface, and the same atoms of each slab alone, for up to three pairs of endings. The values are those of the pair with the highest work of separation less the cost of its two cuts, which is the potential's less what the bare slabs gain in DFT.", "check_against_measurements": {"summary": "The works were compared with published values for 30 pairs. The 6 pairs of solid elements, whose values rest on estimated surface energies, were 0.27 J/m² off (root mean square), but the 24 of a metal on a carbide, nitride or boride, mostly measured as liquid drops and then raised by 28% (the median by which the solid metals' calculated surface energies exceed their liquids' measured surface tensions), were 1.3 J/m² too high on average, and their differences hardly beat predicting none (1.15 against 1.26 J/m²). The work functions of 41 faces, nearly all of elements, were 0.31 eV off, and 0.11 eV too low on average. Works between other compounds, and the distance, are unchecked. About a fifth of the library was added after this comparison: most of its magnets, ordered alloys and semimetals, every crystal of over 24 atoms, and those with Pr, Nd or a noble gas.", "properties": {"work of separation": {"bar": "missed, with an error in a change of 1.18 J/m², against a bar of 0.45 and 1.44 for predicting no change", "least_change_taken_as_resolved": "1.45 J/m²"}, "contact potential": {"bar": "missed, with an error in a change of 0.41 eV, against a bar of 0.30 and 0.82 for predicting no change", "least_change_taken_as_resolved": "0.45 eV"}}}, "warnings": ["Nothing tests how far the two crystals would react in time, or whether this interface could be grown. Other faces, endings or oxygen contents can give very different values."], "caution": "Some of these results are doubtful; see the notes after them.", "substrate": {"formula": "ZrGe", "space_group": "Pnma", "lattice_lengths_A": [7.081, 3.903, 5.399], "face": "(001)", "cells_in_the_ending": 1, "outer_planes_before_relaxing": "ZrGe, ZrGe at 1.2 Å, ZrGe at 2.8 Å", "on_the_relaxed_bare_face": "each element's outermost atom lies at a depth of 0.0 Å for Ge and 0.1 Å for Zr", "bare_work_function_eV": 3.84}, "film": {"formula": "MoTe2", "space_group": "P2_1/m", "lattice_lengths_A": [6.331, 3.497, 14.167], "face": "(001)", "cells_in_the_ending": 1, "outer_planes_before_relaxing": "Te, Te at 0.6 Å, Mo₂ at 2.1 Å", "on_the_relaxed_bare_face": "each element's outermost atom lies at a depth of 0.0 Å for Te and 2.0 Å for Mo", "note": "The lattice lengths are the unstrained crystal's, and the bare levels the strained film's.", "bare_work_function_eV": 4.62}, "fit": "5 cells of MoTe₂(001) on 4 of ZrGe(001), with [1-10] along [100], in 110.5 Å² and 140 atoms; the film is strained by +4.4% and −4.4% in the plane and +0.5% along its normal", "values": {"work_of_separation_J_per_m2": 0.88, "shortest_distance_across_A": 2.91, "contact_potential_eV": 0.79}, "standard_errors": {"contact_potential_eV": 0.01, "shortest_distance_across_A": 0.01}, "definitions": {"work_of_separation_J_per_m2": "The energy to part the interface into two relaxed slabs, with the film still strained.", "shortest_distance_across_A": "The shortest distance between an atom of the substrate and one of the film.", "contact_potential_eV": "The film's work function less the substrate's, on the bare faces that join.", "standard_errors": "Rough allowances for tied endings, a field in a slab, charge in r²SCAN's bands or a semimetal's gap on the k-mesh. They aren't statistical, and leave out the method's own error."}, "search": ["the learned potential PET-MAD, with D3's dispersion, relaxed 32 placings of 2 pairs of endings, and has a work of separation of 0.96 J/m² for this one", "ZrGe ends, before relaxing and in one cell of its face, in ZrGe, ZrGe at 1.2 Å, ZrGe at 2.8 Å", "MoTe₂ ends, before relaxing and in one cell of its face, in Te, Te at 0.6 Å, Mo₂ at 2.1 Å"], "other_endings": ["in the same DFT with MoTe₂ ending in another arrangement of the same planes, which ranks 0.01 J/m² behind: contact potential +0.80 eV and work of separation 0.87 J/m², with a bare work function of 4.63 eV for MoTe₂ and Te–Zr nearest across (its joined cell's furthest atom, of Te, moved 0.68 Å)", "another pair of endings ties with the first, in this ranking or in the potential's alone, so its values could have come first"], "bonding": "shortest distance across 2.91 Å (Te–Zr, the film's atom first); contacts within 1.17 times their covalent radii and 0.7 Å of both atoms' shortest: Te–Zr 10.0 per nm² at 2.91–3.58 Å", "structure": {"cell_A": [[0.0, 7.081, 0.0], [-15.611, 0.0, 0.0], [0.0, 0.0, 38.4]], "symbols": "Zr Ge Ge Zr Zr Ge Ge Zr Zr Ge Ge Zr Zr Ge Ge Zr Zr Ge Ge Zr Zr Ge Ge Zr Zr Ge Ge Zr Zr Ge Ge Zr Zr Ge Ge Zr Zr Ge Ge Zr Zr Ge Ge Zr Zr Ge Ge Zr Zr Ge Ge Zr Zr Ge Ge Zr Zr Ge Ge Zr Zr Ge Ge Zr Zr Ge Ge Zr Zr Ge Ge Zr Zr Ge Ge Zr Zr Ge Ge Zr Te Te Mo Mo Te Te Te Te Mo Mo Te Te Te Te Mo Mo Te Te Te Te Mo Mo Te Te Te Te Mo Mo Te Te Te Te Mo Mo Te Te Te Te Mo Mo Te Te Te Te Mo Mo Te Te Te Te Mo Mo Te Te Te Te Mo Mo Te Te", "substrate_atoms": 80, "positions_from_the_learned_potential_A": [[-10.73, 2.12, 6.6], [-8.78, 0.28, 6.53], [-8.78, 3.96, 7.13], [-10.73, 5.83, 7.7], [-8.78, 1.3, 9.14], [-10.73, 3.26, 9.19], [-10.73, 6.76, 10.29], [-8.78, 4.81, 10.39], [-10.73, 2.29, 11.81], [-8.78, 0.34, 11.92], [-8.78, 3.88, 12.98], [-10.73, 5.83, 13.09], [-8.8, 1.27, 14.53], [-10.74, 3.23, 14.58], [-10.75, 6.78, 15.75], [-8.78, 4.86, 15.68], [-10.71, 2.32, 17.13], [-8.82, 0.38, 17.53], [-8.79, 3.89, 18.2], [-10.74, 5.75, 18.62], [-6.83, 2.12, 6.6], [-4.87, 0.28, 6.53], [-4.87, 3.96, 7.13], [-6.83, 5.83, 7.7], [-4.88, 1.3, 9.14], [-6.83, 3.26, 9.19], [-6.83, 6.76, 10.29], [-4.88, 4.81, 10.39], [-6.83, 2.29, 11.81], [-4.88, 0.34, 11.92], [-4.88, 3.88, 12.98], [-6.83, 5.83, 13.09], [-4.87, 1.27, 14.51], [-6.83, 3.18, 14.68], [-6.84, 6.8, 15.68], [-4.88, 4.84, 15.73], [-6.83, 2.3, 17.35], [-4.89, 0.35, 17.39], [-4.87, 3.89, 18.29], [-6.83, 5.73, 18.32], [-2.92, 2.12, 6.6], [-0.97, 0.28, 6.53], [-0.97, 3.96, 7.13], [-2.92, 5.83, 7.7], [-0.97, 1.3, 9.14], [-2.93, 3.26, 9.19], [-2.92, 6.76, 10.29], [-0.97, 4.81, 10.39], [-2.93, 2.29, 11.81], [-0.98, 0.34, 11.92], [-0.98, 3.88, 12.98], [-2.93, 5.83, 13.09], [-0.97, 1.26, 14.52], [-2.92, 3.2, 14.66], [-2.92, 6.77, 15.7], [-0.98, 4.82, 15.79], [-2.94, 2.3, 17.28], [-1.0, 0.35, 17.4], [-0.99, 3.8, 18.47], [-2.97, 5.75, 18.54], [-14.63, 2.12, 6.6], [-12.68, 0.28, 6.53], [-12.68, 3.96, 7.13], [-14.63, 5.83, 7.7], [-12.68, 1.3, 9.14], [-14.64, 3.26, 9.19], [-14.63, 6.76, 10.29], [-12.68, 4.81, 10.39], [-14.64, 2.29, 11.81], [-12.68, 0.34, 11.92], [-12.68, 3.88, 12.98], [-14.64, 5.83, 13.09], [-12.68, 1.26, 14.53], [-14.63, 3.22, 14.61], [-14.62, 6.78, 15.7], [-12.69, 4.83, 15.77], [-14.67, 2.32, 17.18], [-12.68, 0.44, 17.6], [-12.67, 3.75, 18.29], [-14.64, 5.72, 18.39], [-2.35, 3.16, 31.87], [-2.36, 6.7, 31.3], [-0.49, 3.1, 29.92], [-3.23, 1.77, 29.73], [-1.36, 5.25, 28.38], [-1.38, 1.71, 27.78], [-15.18, 5.24, 24.99], [-2.69, 3.14, 24.25], [-1.33, 5.32, 22.96], [-1.79, 1.05, 22.7], [-0.49, 3.19, 21.48], [-3.47, 1.09, 20.56], [-5.47, 4.57, 31.87], [-5.49, 1.03, 31.3], [-3.62, 4.52, 29.92], [-6.35, 3.19, 29.73], [-4.48, 6.67, 28.38], [-4.5, 3.12, 27.78], [-2.71, 6.69, 24.78], [-5.69, 4.52, 24.17], [-4.5, 6.77, 22.74], [-4.88, 2.41, 22.51], [-3.53, 4.63, 21.29], [-6.78, 2.33, 20.57], [-8.59, 5.99, 31.87], [-8.61, 2.45, 31.3], [-6.74, 5.94, 29.92], [-9.47, 4.6, 29.73], [-7.61, 1.0, 28.38], [-7.62, 4.54, 27.78], [-5.73, 1.04, 24.7], [-8.84, 5.87, 24.17], [-7.54, 0.96, 22.75], [-7.82, 3.73, 22.63], [-6.73, 5.92, 21.22], [-9.92, 3.99, 20.95], [-11.71, 0.33, 31.87], [-11.73, 3.86, 31.3], [-9.86, 0.27, 29.92], [-12.59, 6.02, 29.73], [-10.73, 2.42, 28.38], [-10.74, 5.95, 27.78], [-8.88, 2.33, 24.69], [-12.03, 0.37, 24.44], [-10.92, 2.55, 22.93], [-11.31, 5.37, 22.85], [-10.0, 0.36, 21.39], [-13.12, 5.36, 20.89], [-14.84, 1.74, 31.87], [-14.85, 5.28, 31.3], [-12.98, 1.69, 29.92], [-0.1, 0.35, 29.73], [-13.85, 3.84, 28.38], [-13.86, 0.29, 27.78], [-12.01, 3.88, 24.96], [-15.2, 1.74, 24.4], [-13.89, 3.9, 23.04], [-14.28, 6.72, 22.92], [-13.11, 1.78, 21.46], [-0.45, 6.73, 20.87]], "relaxed_positions_A": [[-10.73, 2.12, 6.6], [-8.78, 0.28, 6.53], [-8.78, 3.96, 7.13], [-10.73, 5.83, 7.7], [-8.78, 1.3, 9.14], [-10.73, 3.26, 9.19], [-10.73, 6.76, 10.29], [-8.78, 4.81, 10.39], [-10.73, 2.29, 11.81], [-8.78, 0.34, 11.92], [-8.78, 3.88, 12.98], [-10.73, 5.83, 13.09], [-8.79, 1.26, 14.52], [-10.74, 3.22, 14.64], [-10.74, 6.78, 15.76], [-8.78, 4.87, 15.67], [-10.72, 2.33, 17.19], [-8.8, 0.36, 17.53], [-8.77, 3.93, 18.18], [-10.71, 5.75, 18.64], [-6.83, 2.12, 6.6], [-4.87, 0.28, 6.53], [-4.87, 3.96, 7.13], [-6.83, 5.83, 7.7], [-4.88, 1.3, 9.14], [-6.83, 3.26, 9.19], [-6.83, 6.76, 10.29], [-4.88, 4.81, 10.39], [-6.83, 2.29, 11.81], [-4.88, 0.34, 11.92], [-4.88, 3.88, 12.98], [-6.83, 5.83, 13.09], [-4.87, 1.26, 14.52], [-6.83, 3.19, 14.71], [-6.83, 6.79, 15.67], [-4.88, 4.84, 15.71], [-6.83, 2.31, 17.37], [-4.88, 0.33, 17.42], [-4.87, 3.9, 18.3], [-6.82, 5.72, 18.34], [-2.92, 2.12, 6.6], [-0.97, 0.28, 6.53], [-0.97, 3.96, 7.13], [-2.92, 5.83, 7.7], [-0.97, 1.3, 9.14], [-2.93, 3.26, 9.19], [-2.92, 6.76, 10.29], [-0.97, 4.81, 10.39], [-2.93, 2.29, 11.81], [-0.98, 0.34, 11.92], [-0.98, 3.88, 12.98], [-2.93, 5.83, 13.09], [-0.98, 1.25, 14.53], [-2.92, 3.19, 14.69], [-2.93, 6.76, 15.71], [-0.98, 4.82, 15.77], [-2.93, 2.3, 17.31], [-1.0, 0.35, 17.44], [-0.98, 3.84, 18.42], [-2.96, 5.73, 18.56], [-14.63, 2.12, 6.6], [-12.68, 0.28, 6.53], [-12.68, 3.96, 7.13], [-14.63, 5.83, 7.7], [-12.68, 1.3, 9.14], [-14.64, 3.26, 9.19], [-14.63, 6.76, 10.29], [-12.68, 4.81, 10.39], [-14.64, 2.29, 11.81], [-12.68, 0.34, 11.92], [-12.68, 3.88, 12.98], [-14.64, 5.83, 13.09], [-12.68, 1.25, 14.54], [-14.63, 3.21, 14.65], [-14.63, 6.77, 15.71], [-12.68, 4.85, 15.74], [-14.65, 2.32, 17.24], [-12.68, 0.41, 17.59], [-12.65, 3.81, 18.26], [-14.65, 5.72, 18.43], [-2.34, 3.19, 31.99], [-2.35, 6.73, 31.41], [-0.48, 3.14, 30.04], [-3.22, 1.8, 29.85], [-1.35, 5.28, 28.49], [-1.37, 1.74, 27.9], [-15.23, 5.19, 25.04], [-2.69, 3.12, 24.26], [-1.33, 5.27, 22.97], [-1.72, 0.99, 22.78], [-0.5, 3.13, 21.51], [-3.45, 1.13, 20.66], [-5.46, 4.61, 31.99], [-5.48, 1.06, 31.41], [-3.61, 4.55, 30.04], [-6.34, 3.22, 29.85], [-4.47, 6.7, 28.49], [-4.49, 3.15, 27.9], [-2.77, 6.63, 24.79], [-5.72, 4.54, 24.21], [-4.58, 6.78, 22.74], [-4.92, 2.41, 22.55], [-3.55, 4.64, 21.32], [-6.8, 2.3, 20.6], [-8.58, 6.02, 31.99], [-8.6, 2.48, 31.41], [-6.73, 5.97, 30.04], [-9.46, 4.64, 29.85], [-7.6, 1.04, 28.49], [-7.61, 4.57, 27.9], [-5.81, 1.01, 24.72], [-8.86, 5.85, 24.21], [-7.64, 0.95, 22.77], [-7.83, 3.69, 22.67], [-6.78, 5.9, 21.25], [-9.95, 3.97, 21.01], [-11.7, 0.36, 31.99], [-11.72, 3.9, 31.41], [-9.85, 0.3, 30.04], [-12.58, 6.05, 29.85], [-10.72, 2.45, 28.49], [-10.73, 5.99, 27.9], [-8.9, 2.32, 24.75], [-12.03, 0.34, 24.48], [-10.95, 2.52, 22.97], [-11.35, 5.33, 22.88], [-10.06, 0.32, 21.38], [-13.15, 5.36, 20.93], [-14.83, 1.77, 31.99], [-14.84, 5.31, 31.41], [-12.97, 1.72, 30.04], [-0.09, 0.39, 29.85], [-13.84, 3.87, 28.49], [-13.86, 0.32, 27.9], [-12.04, 3.85, 25.02], [-15.16, 1.73, 24.46], [-13.9, 3.89, 23.09], [-14.34, 6.69, 22.97], [-13.15, 1.75, 21.5], [-0.44, 6.72, 20.88]], "largest_force_eV_per_A": 0.048}, "notes_on_the_results": {"warnings": ["MoTe₂ has few states at its Fermi level, which its faces, strain or doping can therefore move, and it's calculated without spin–orbit coupling."]}, "run_times": ["structure search with the learned potential PET-MAD and D3 (140 atoms): 153 s on 16 vCPUs (Intel Xeon).", "r²SCAN+rVV10 relaxation of a slab in our DFT code, 5 runs (60 to 140 atoms): 45 to 531 s each on 16 vCPUs (AMD EPYC, Intel Xeon).", "r²SCAN+rVV10 single point of a slab in our DFT code, 3 runs (80 to 140 atoms): 180 to 522 s each on 60 vCPUs (Intel Xeon).", "r²SCAN+rVV10 single point of a slab in our DFT code, 2 runs (60 atoms): 105 to 112 s each on 16 vCPUs (AMD EPYC)."]}